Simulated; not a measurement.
{"film": "amorphous In–Ga oxide (In:Ga = 1:5)", "defect": "one added H", "series": "Added H atoms in amorphous In–Ga oxide (In:Ga = 1:5), from site to site", "method": "Plane-wave PAW DFT in our DFT code, at the one k-point (¼, ¼, ¼) and at the film's own fixed lattice. r²SCAN found the structures, with the middle of a smooth cutoff at 330 eV in the searches and then at 540 eV. HSE06, DD-PBE0 and HISS are single points at those structures, at 510 eV. DD-PBE0 has 1/ε∞ = 0.298 of exact exchange, by the film's calculated ε∞, and HISS is a double range-separated hybrid. An even number of electrons was relaxed without spin, and then tested for a lower magnetic state in r²SCAN, but in the hybrids only at saddles with a narrow gap. \"HSE06, relaxed\" is no single point, but has each structure converged again in HSE06. At each charge DFT relaxed starting structures about the site, and for a full shell that stayed there a learned potential proposed more. The lowest form at the site was taken, which needn't be the lowest in the cell. Where hops were searched, it then settled, step by step, into any lower minimum that it reaches with its electrons kept, either over less than 0.2 eV or, if that minimum is no hop away, by a way no higher than its lowest hop. Values are for the settled form unless they say otherwise. H was searched throughout one sphere, of radius 3.5 Å about an O, so its forms lie at different places. At +1 it's a hydroxyl. At −1 it was searched as H⁻ on metal, and separately as a hydroxyl beside two electrons that metals trap within 4.2 Å of the H, and a level takes the lower of those in each method unless it says otherwise. That second search mostly began by drawing two metals together as the O between them made way. It had no learned potential, hops or settling, so how fast its form arises is unknown, and charge 0 wasn't started from it. A hop moves an O or H by over 1.5 Å to another site, or changes what an H is bonded to. It keeps any trapped electrons at every minimum and saddle on its way, and in r²SCAN has a barrier back of at least 0.15 eV. Its barrier is r²SCAN's highest saddle over the start, with no zero-point energy or correction for images. Where it has several, those within 0.1 eV of that one were tested too, and some lower ones, as where its prefactor is large. Its rate adds the waiting time over any of them that lengthens the wait by a quarter or more in some method. An untested one may still be the slowest. A rate is along that one way, and counts no time in any minimum but the start. A hop's end may fall further. A single hop may be undone, so these aren't the activation energies of diffusion. Climbing-image nudged elastic bands (NEBs) ran towards the likeliest neighbouring minima. A saddle was sought at each hump, and any that converged was relaxed down both sides, until saddles, or NEBs with no hump, joined the two ends, or a few rounds had run. The lowest hops found are given, with each sort of end in turn. Rates are from harmonic transition-state theory with quantum modes and no thermal expansion, times Skodje and Truhlar's tunnelling factor for a parabolic barrier. A prefactor is one saddle's rate divided by exp(−barrier/kT), so it includes the zero-point energy, which the barrier leaves out. Every method's rate has r²SCAN's prefactor, in which any other mode within 15 cm⁻¹ of zero counts as 15. The modes are the whole cell's, at the lower cutoff. Structures and charges are r²SCAN's. In, Ga and Zn count as bonded to O within 2.65, 2.35 and 2.5 Å, and to H within 2.45, 2.2 and 2.25. A bond to O is broken or made if it passes that by 0.15 Å on both sides. Coordinates are in Å from the O, the vacant site, the H or the middle of two H.", "film's_making": "The film is modelled by 8 cubic, periodic and stoichiometric cells of 180 atoms, with no surface and no hydrogen of their own. A learned potential cooled each from a melt, at 10 K/ps from 1,900 to 700 K, at no pressure. r²SCAN relaxed the cells to zero pressure, though a cube keeps a shear stress of about 1 GPa, and aged them: it put a vacancy (neutral, and +2) or a proton at each O, or a hydride beside each metal atom, relaxed, undid that and relaxed again, and kept any form that was over 0.04 eV lower with no O–O or metal–metal bond. A wider search can still find lower ones. A sputtered or ALD film isn't made so, and its structure may differ.", "known_errors": "At 34 sites r²SCAN's search was repeated with twice the effort and another seed. Of their 50 lowest barriers, 37 stayed within 0.05 eV. The rest moved by a median of 24%, and three several-fold, mostly as the defect began in another form. At the full cutoff and with opposite finite differences, 12 hops' r²SCAN prefactors moved by 0.08 of a decade (root mean square; 20%), but the harmonic approximation itself wasn't tested. Converged again in cells eight times as large, in r²SCAN at the lower cutoff, 61 barriers moved by 0.10 eV (root mean square; 12% of their mean), and most where the defect rearranges the film widely. Nine more had saddles whose filled level lay over r²SCAN's conduction edge or within 0.3 eV of it, and at least four of those ionised. Even with their electrons kept at the defect, the nine fell by 25% on average (17% in HSE06 at those structures), and two by over 75%. At the same structures, 31 r²SCAN barriers differed in VASP by 0.05 eV (root mean square; 6%). Against the RPA at the same structures, 36 barriers of defects with H were on average 12% lower in r²SCAN, and 7 to 8% in HSE06 and DD-PBE0, while HISS's scattered by 12%. For 24 of bare vacancies, the root mean square difference was 5% in HSE06 and DD-PBE0, 10% in r²SCAN and 14% in HISS. ", "lab_check": "We found no measurement of single hops in a film, or of H⁻'s, so only H⁺'s long-range diffusion was tested. For H⁺ in crystalline In₂O₃, HSE06's diffusivity at 450 °C was 6 times the measured one, within our bar of 30 times, but its activation energy was 44% (0.21 eV) too high, which misses our bar of 25%. In amorphous InGaZnO₄, HSE06's diffusivity (a geometric mean of eight cells) was off from four measured ones by a factor of 12 (from the logarithms' root mean square), within the bar of 30, being about 12 times too low at 100 °C and 19 times too high at 400. Its activation energy was 54% (0.44 eV) over the slope through those four, which misses the bar of 25%, and the other methods' were 46 to 68% over. The search was widened after the first comparison, in which HSE06 had a factor of 14 and 61%. The four are from one study, by way of a later paper's figure, of films rich in H whose ratio we took to be 1:1:1, and don't lie on one line: deuterium's slope up to 200 °C is 0.89 eV, and H's from 300 °C is 1.29. In crystalline ZnO, where we set no bar as measured slopes disagree, HSE06's diffusivity at 300 °C was about 85 times two measured ones, which traps may lower. Models of films' anneals and transistors' drift that were built on like calculations have missed their tests against measurements.", "cell": {"atoms": "In12 Ga60 O108", "side_Å": 12.98, "film's_density_g/cm³": 5.5}, "site": "cell 8, site 131, an O that was chosen at random, apart from its cell's others", "charges": [{"charge": "+1", "start": {"hydrogen_is": "a hydroxyl", "hydrogen": [{"nearest_O_Å": 0.991, "next_O_Å": 1.68, "between_those_O_Å": 2.62, "nearest_O's_metals": "Ga at 2.02 Å (5 O), Ga at 2.15 Å (5 O), In at 2.32 Å (6 O)", "Bader_charge_e": 0.63}]}, "search": "15 relaxations at neighbouring places, 35 NEBs and 44 saddles", "hops": [{"hop": "the proton moves to another O", "saddles_on_the_way": 2, "H_moves_Å": [2.07], "film's_change": {"furthest_move": "Ga by 0.94 Å", "move_over_0.5_Å": "3 Ga, 4 O and 1 In", "bonds_broken": "1 In–O and 2 Ga–O", "bonds_made": "3 In–O and 2 Ga–O"}, "saddle": {"its_unstable_mode_moves_most": "H", "hydrogen": [{"nearest_O_Å": 1.218, "next_O_Å": 1.28, "between_those_O_Å": 2.5, "nearest_O's_metals": "Ga at 1.95 Å (4 O), Ga at 2.00 Å (5 O), In at 2.24 Å (6 O)", "Bader_charge_e": 0.61}], "atoms_within_3.5_Å_of_the_moving_H_xyz": "H 0.00 0.00 0.00; O 0.60 0.51 -0.93; O -0.70 -0.66 0.85; Ga 1.90 -1.01 -1.01; Ga -1.21 -2.05 -0.47; O 2.01 -1.07 0.89; O -2.05 -0.39 -1.31; Ga 0.90 2.37 -0.43; In -2.36 0.99 0.22; O 0.43 -2.22 -1.37; O -0.89 2.63 0.02; Ga -0.82 -0.18 2.70; O 1.73 2.00 1.19; In -0.63 0.70 -2.79; Ga 2.91 0.57 1.16; O -2.07 1.12 2.25; O 3.37 0.47 -0.63", "imaginary_wavenumber_cm⁻¹": 1042}, "end": {"hydrogen_is": "a hydroxyl", "hydrogen": [{"nearest_O_Å": 0.991, "next_O_Å": 1.91, "between_those_O_Å": 2.89, "nearest_O's_metals": "Ga at 2.00 Å (4 O), Ga at 2.07 Å (5 O), In at 2.28 Å (6 O)", "Bader_charge_e": 0.6}]}, "end_over_the_start_eV": {"r²SCAN": 1.15, "HSE06": 1.29, "DD-PBE0": 1.38, "HISS": 1.54, "HSE06, relaxed": 1.3}, "barrier_eV": {"r²SCAN": 1.35, "HSE06": 1.5, "DD-PBE0": 1.6, "HISS": 1.79, "HSE06, relaxed": 1.51}, "barrier's_range_across_methods": {"eV": 0.44, "percent_of_their_mean": 28}, "zero-point_change_eV": -0.18, "rates": {"100 °C": {"prefactor_THz": 970.0, "log10_of_the_rate_per_second": {"r²SCAN": -3.2, "HSE06": -5.3, "DD-PBE0": -6.6, "HISS": -9.1, "HSE06, relaxed": -5.4}, "range_in_decades": 5.9, "H's_rate_over_D's": 2.5}, "250 °C": {"prefactor_THz": 290.0, "log10_of_the_rate_per_second": {"r²SCAN": 1.5, "HSE06": 0.0, "DD-PBE0": -1.0, "HISS": -2.8, "HSE06, relaxed": -0.1}, "range_in_decades": 4.2, "H's_rate_over_D's": 2.1}, "400 °C": {"prefactor_THz": 160.0, "log10_of_the_rate_per_second": {"r²SCAN": 4.1, "HSE06": 3.0, "DD-PBE0": 2.2, "HISS": 0.8, "HSE06, relaxed": 2.9}, "range_in_decades": 3.3, "H's_rate_over_D's": 1.9}}}, {"hop": "the proton moves to another O", "saddles_on_the_way": 1, "H_moves_Å": [2.36], "film's_change": {"furthest_move": "O by 0.58 Å", "move_over_0.5_Å": "1 O", "bonds_broken": "2 In–O", "bonds_made": "1 Ga–O"}, "saddle": {"its_unstable_mode_moves_most": "H", "hydrogen": [{"nearest_O_Å": 1.19, "next_O_Å": 1.35, "between_those_O_Å": 2.41, "nearest_O's_metals": "Ga at 1.96 Å (5 O), Ga at 2.08 Å (5 O), In at 2.22 Å (5 O)", "Bader_charge_e": 0.61}], "atoms_within_3.5_Å_of_the_moving_H_xyz": "H 0.00 0.00 0.00; O -0.71 -0.78 -0.56; O 0.07 0.84 1.05; Ga -1.75 0.23 0.93; O 1.93 -0.41 -1.44; O -2.15 1.69 -0.19; O -1.31 -1.43 1.94; In -0.38 -2.70 0.51; Ga -1.11 -1.61 -2.30; O 1.66 -2.33 0.94; In 1.78 1.10 2.27; Ga 2.59 -1.87 -0.53; Ga 2.92 1.16 -1.13; O 1.80 2.62 -1.15", "imaginary_wavenumber_cm⁻¹": 1271}, "end": {"hydrogen_is": "a hydroxyl", "hydrogen": [{"nearest_O_Å": 0.971, "next_O_Å": 2.32, "between_those_O_Å": 2.59, "nearest_O's_metals": "Ga at 2.04 Å (5 O), In at 2.21 Å (6 O)", "Bader_charge_e": 0.57}]}, "end_over_the_start_eV": {"r²SCAN": 0.21, "HSE06": 0.2, "DD-PBE0": 0.19, "HISS": 0.18, "HSE06, relaxed": 0.2}, "barrier_eV": {"r²SCAN": 1.36, "HSE06": 1.38, "DD-PBE0": 1.42, "HISS": 1.51, "HSE06, relaxed": 1.38}, "barrier's_range_across_methods": {"eV": 0.15, "percent_of_their_mean": 11}, "zero-point_change_eV": -0.14, "rates": {"100 °C": {"prefactor_THz": 1300.0, "log10_of_the_rate_per_second": {"r²SCAN": -3.3, "HSE06": -3.6, "DD-PBE0": -4.1, "HISS": -5.3, "HSE06, relaxed": -3.6}, "range_in_decades": 2.1, "H's_rate_over_D's": 7.1}, "250 °C": {"prefactor_THz": 210.0, "log10_of_the_rate_per_second": {"r²SCAN": 1.2, "HSE06": 1.0, "DD-PBE0": 0.6, "HISS": -0.2, "HSE06, relaxed": 1.0}, "range_in_decades": 1.5, "H's_rate_over_D's": 3.3}, "400 °C": {"prefactor_THz": 100.0, "log10_of_the_rate_per_second": {"r²SCAN": 3.8, "HSE06": 3.6, "DD-PBE0": 3.3, "HISS": 2.7, "HSE06, relaxed": 3.6}, "range_in_decades": 1.1, "H's_rate_over_D's": 2.5}}}, {"hop": "the proton moves to another O", "saddles_on_the_way": 4, "H_moves_Å": [3.89], "film's_change": {"furthest_move": "Ga by 0.98 Å", "move_over_0.5_Å": "3 Ga and 3 O", "bonds_broken": "4 Ga–O", "bonds_made": "1 In–O and 2 Ga–O"}, "saddle": {"its_unstable_mode_moves_most": "H", "hydrogen": [{"nearest_O_Å": 1.191, "next_O_Å": 1.24, "between_those_O_Å": 2.36, "nearest_O's_metals": "Ga at 1.87 Å (4 O), Ga at 1.94 Å (4 O)", "Bader_charge_e": 0.62}], "atoms_within_3.5_Å_of_the_moving_H_xyz": "H 0.00 0.00 0.00; O 0.30 1.15 -0.10; O 0.23 -1.21 -0.18; Ga 0.46 0.84 -1.93; In 1.53 -1.08 1.42; O 0.56 0.63 2.57; Ga 0.65 2.19 1.50; O -2.06 -0.98 1.80; Ga -0.63 -2.81 -0.40; O -2.87 -0.53 -0.91; O -0.34 -0.42 -3.05; O 2.08 0.47 -2.67; Ga -2.12 -0.96 -2.58", "imaginary_wavenumber_cm⁻¹": 884}, "end": {"hydrogen_is": "a hydroxyl", "hydrogen": [{"nearest_O_Å": 1.007, "next_O_Å": 1.66, "between_those_O_Å": 2.6, "nearest_O's_metals": "Ga at 1.85 Å (4 O), In at 2.18 Å (6 O)", "Bader_charge_e": 0.63}]}, "end_over_the_start_eV": {"r²SCAN": 0.4, "HSE06": 0.41, "DD-PBE0": 0.43, "HISS": 0.44, "HSE06, relaxed": 0.42}, "barrier_eV": {"r²SCAN": 1.43, "HSE06": 1.46, "DD-PBE0": 1.5, "HISS": 1.56, "HSE06, relaxed": 1.46}, "barrier's_range_across_methods": {"eV": 0.13, "percent_of_their_mean": 9}, "zero-point_change_eV": -0.12, "rates": {"100 °C": {"prefactor_THz": 250.0, "log10_of_the_rate_per_second": {"r²SCAN": -4.9, "HSE06": -5.3, "DD-PBE0": -5.8, "HISS": -6.6, "HSE06, relaxed": -5.3}, "range_in_decades": 1.8, "H's_rate_over_D's": 4.4}, "250 °C": {"prefactor_THz": 76.0, "log10_of_the_rate_per_second": {"r²SCAN": 0.1, "HSE06": -0.2, "DD-PBE0": -0.6, "HISS": -1.1, "HSE06, relaxed": -0.2}, "range_in_decades": 1.3, "H's_rate_over_D's": 2.8}, "400 °C": {"prefactor_THz": 42.0, "log10_of_the_rate_per_second": {"r²SCAN": 3.0, "HSE06": 2.7, "DD-PBE0": 2.4, "HISS": 2.0, "HSE06, relaxed": 2.7}, "range_in_decades": 1.0, "H's_rate_over_D's": 2.3}}}]}, {"charge": "−1", "start": {"hydrogen_is": "H on metal", "hydrogen": [{"nearest_O_Å": 2.192, "its_metals": "Ga at 1.52 Å (3 O), In at 2.30 Å (6 O)", "Bader_charge_e": -0.39}]}, "search": "43 relaxations at neighbouring places, 20 NEBs and 28 saddles", "hops": [{"hop": "from H on metal to a hydroxyl", "saddles_on_the_way": 1, "H_moves_Å": [2.18], "film's_change": {"furthest_move": "O by 0.51 Å", "move_over_0.5_Å": "1 O", "bonds_broken": "1 In–O and 1 Ga–O", "bonds_made": "1 In–O"}, "saddle": {"its_unstable_mode_moves_most": "H", "hydrogen": [{"nearest_O_Å": 1.221, "next_O_Å": 2.55, "between_those_O_Å": 2.93, "nearest_O's_metals": "Ga at 1.96 Å (5 O), In at 2.16 Å (6 O), In at 2.19 Å (5 O)", "Bader_charge_e": 0.18}], "atoms_within_3.5_Å_of_the_moving_H_xyz": "H 0.00 0.00 0.00; O -0.56 -0.33 1.03; Ga 0.84 0.79 -1.40; Ga 1.11 0.27 1.86; In -2.15 0.04 -0.43; O -0.33 -2.25 -1.17; O 1.66 -1.62 1.31; O 0.04 1.95 2.07; O 2.73 0.88 -1.26; O 1.18 -0.36 -2.91; Ga 1.01 -3.03 0.16; In -1.55 -1.82 2.25; O -2.20 1.86 -1.57; O -2.75 -1.81 0.25; O 0.48 2.34 -2.41; O -2.87 1.56 0.96; Ga 0.02 -1.77 -2.93; Ga -1.69 1.55 2.55; O 2.85 0.99 1.73", "imaginary_wavenumber_cm⁻¹": 1045}, "end": {"hydrogen_is": "a hydroxyl", "hydrogen": [{"nearest_O_Å": 0.982, "next_O_Å": 1.85, "between_those_O_Å": 2.78, "nearest_O's_metals": "Ga at 1.93 Å (5 O), In at 2.14 Å (7 O), In at 2.31 Å (5 O)", "Bader_charge_e": 0.6}], "trapped_electrons": {"of_the_highest_filled_level": "Ga with 3 O has 28% (and gains 0.80 e), In with 5 O has 13% (and gains 0.32 e)", "closest_of_those_metals": "Ga–In at 2.69 Å, against 3.24 in the perfect film"}}, "end_over_the_start_eV": {"r²SCAN": 0.03, "HSE06": -0.05, "DD-PBE0": -0.02, "HISS": 0.04, "HSE06, relaxed": -0.05}, "barrier_eV": {"r²SCAN": 0.9, "HSE06": 0.89, "DD-PBE0": 0.92, "HISS": 1.0, "HSE06, relaxed": 0.89}, "barrier's_range_across_methods": {"eV": 0.11, "percent_of_their_mean": 12}, "zero-point_change_eV": -0.08, "rates": {"100 °C": {"prefactor_THz": 280.0, "log10_of_the_rate_per_second": {"r²SCAN": 2.3, "HSE06": 2.5, "DD-PBE0": 2.0, "HISS": 0.9, "HSE06, relaxed": 2.4}, "range_in_decades": 1.5, "H's_rate_over_D's": 3.3}, "250 °C": {"prefactor_THz": 110.0, "log10_of_the_rate_per_second": {"r²SCAN": 5.4, "HSE06": 5.5, "DD-PBE0": 5.1, "HISS": 4.4, "HSE06, relaxed": 5.5}, "range_in_decades": 1.1, "H's_rate_over_D's": 2.2}, "400 °C": {"prefactor_THz": 73.0, "log10_of_the_rate_per_second": {"r²SCAN": 7.1, "HSE06": 7.2, "DD-PBE0": 6.9, "HISS": 6.4, "HSE06, relaxed": 7.2}, "range_in_decades": 0.8, "H's_rate_over_D's": 1.9}}}, {"hop": "H moves among the metals", "saddles_on_the_way": 1, "H_moves_Å": [2.48], "film's_change": {"furthest_move": "O by 1.63 Å", "move_over_0.5_Å": "2 O", "bonds_broken": "3 In–O and 1 Ga–O", "bonds_made": "1 In–O and 1 Ga–O"}, "saddle": {"its_unstable_mode_moves_most": "O", "hydrogen": [{"nearest_O_Å": 2.34, "its_metals": "Ga at 1.59 Å (3 O), In at 1.96 Å (5 O)", "Bader_charge_e": -0.45}], "moving_O's_metals": "Ga at 1.86 Å (5 O), In at 2.12 Å (5 O), In at 2.51 Å (6 O)", "atoms_within_3.5_Å_of_the_moving_O_xyz": "O 0.00 0.00 0.00; Ga 1.39 0.39 1.18; In -1.82 0.20 -1.07; H -0.42 0.13 -2.44; Ga 1.02 0.72 -2.16; In -1.06 -1.68 1.53; O 1.86 -1.61 0.75; O 0.34 2.09 1.54; O -2.39 -1.64 -0.30; Ga -1.41 1.70 1.90; O 0.00 -2.29 -1.83; O -1.45 0.03 2.71; O -2.60 1.68 0.34; Ga 1.32 -3.00 -0.48; O 1.64 -0.13 2.99; O 2.83 0.78 -1.76; O 3.14 1.08 1.10", "imaginary_wavenumber_cm⁻¹": 233}, "end": {"hydrogen_is": "H on metal", "hydrogen": [{"nearest_O_Å": 2.302, "its_metals": "Ga at 1.69 Å (4 O), In at 1.99 Å (5 O)", "Bader_charge_e": -0.5}]}, "end_over_the_start_eV": {"r²SCAN": 0.21, "HSE06": 0.11, "DD-PBE0": 0.1, "HISS": 0.05, "HSE06, relaxed": 0.12}, "barrier_eV": {"r²SCAN": 1.04, "HSE06": 1.01, "DD-PBE0": 1.02, "HISS": 1.02, "HSE06, relaxed": 1.01}, "barrier's_range_across_methods": {"eV": 0.03, "percent_of_their_mean": 3}, "zero-point_change_eV": 0.0, "rates": {"100 °C": {"prefactor_THz": 2.9, "log10_of_the_rate_per_second": {"r²SCAN": -1.5, "HSE06": -1.2, "DD-PBE0": -1.3, "HISS": -1.3, "HSE06, relaxed": -1.2}, "range_in_decades": 0.4, "H's_rate_over_D's": 0.9}, "250 °C": {"prefactor_THz": 3.2, "log10_of_the_rate_per_second": {"r²SCAN": 2.5, "HSE06": 2.8, "DD-PBE0": 2.7, "HISS": 2.7, "HSE06, relaxed": 2.7}, "range_in_decades": 0.3, "H's_rate_over_D's": 1.0}, "400 °C": {"prefactor_THz": 3.3, "log10_of_the_rate_per_second": {"r²SCAN": 4.7, "HSE06": 5.0, "DD-PBE0": 4.9, "HISS": 4.9, "HSE06, relaxed": 4.9}, "range_in_decades": 0.2, "H's_rate_over_D's": 1.0}}}]}], "note_on_the_runs": "A run of rough relaxations has up to four, with the time of all and the steps of the longest.", "run_times": ["rough r²SCAN relaxations of a search, in our DFT code, 17 runs (181 atoms): 210 to 1,655 s each on 4 vCPUs (AMD EPYC, Intel Xeon).", "rough r²SCAN bands, with their saddles and descents, in our DFT code, 43 runs (181 atoms): 107 to 3,364 s each on 8 vCPUs (AMD EPYC, Intel Xeon).", "rough r²SCAN bands, with their saddles and descents, in our DFT code, 12 runs (181 atoms): 508 to 4,728 s each on 4 vCPUs (AMD EPYC, Intel Xeon).", "r²SCAN saddle search and single point, in our DFT code, 5 runs (181 atoms): 237 to 420 s each on 8 vCPUs (AMD EPYC, Intel Xeon).", "single points in HSE06, DD-PBE0, HISS, with the search for lower states, in our DFT code, 10 runs (181 atoms): 42 to 71 s each on one H100.", "HSE06 saddle search and single point, in our DFT code, 5 runs (181 atoms): 27 to 54 s each on one H100.", "r²SCAN relaxation and single point, in our DFT code, 5 runs (181 atoms): 209 to 305 s each on 8 vCPUs (AMD EPYC, Intel Xeon).", "HSE06 relaxation and single point, in our DFT code, 5 runs (181 atoms): 24 to 39 s each on one H100.", "the whole cell's rough r²SCAN force constants, by finite differences, in our DFT code, 8 runs (181 atoms): 210 to 281 s each on one H100.", "single points in r²SCAN, HSE06, DD-PBE0, HISS, with the search for lower states, in our DFT code, 2 runs (181 atoms): 54 to 82 s each on one H100."]}